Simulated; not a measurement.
{"material": "WSi₂N₄ on MoSeS", "family": "stacked monolayers of unlike semiconductors", "design": {"first": "MoSeS", "second": "WSi2N4"}, "what": "The band offsets of one monolayer on another. The barrier for an electron is the second sheet's conduction edge less the first's, and for a hole the first's valence edge less the second's. Where a sheet's two faces are of different elements, the one named last faces the other sheet. A polar sheet's free structure may be given either way up. No sheet's stability was tested. Structures are Cartesian, in Å.", "method": "Each free sheet is relaxed in r²SCAN+rVV10 within its structure type, after a rough relaxation in PBEsol. Its band edges against the vacuum are HSE06's, with r²SCAN's shift by spin–orbit coupling. A slightly strained common cell, relaxed in r²SCAN+rVV10, adds the dipole that joining makes. It stands for a twisted or incommensurate stack, on which the spacing and binding depend. The sheets' mixing of states and screening of each other are left out, as are excitons, and an alloy is one ordered cell. All is in VASP, without spin polarisation.", "check_against_measurements": {"summary": "No barrier for electrons was scored against a measurement in this family. Five between dichalcogenides of Mo, W or Pt were missed by 0.07 eV on average (Baranowski 2017, Li 2021, Catanzaro 2023, Zhao 2024, Zhang 2025). The one that was found for another sheet, from MoS₂ into BN, is converted from two measurements for holes that disagree (Xing 2020, Huberich 2026), and the calculation is 1.3 eV under their mean. The barrier for holes failed its check, mostly through doubtful measurements that it missed by up to 2.8 eV, as from WSe₂ into SnS₂ (Zribi 2019). It was 0.4 to 0.5 eV too small into BN from three dichalcogenides (Ulstrup 2019, Sushko 2020, Magorrian 2022), and 0.4 too large from MoSe₂ into PbI₂ (Xiao 2020). From WS₂ into GaS it is 0.97 eV, against 0.58 for stoichiometric GaS and 0.92 for a sulphur-poor film (Lu 2021). The least change below is a guess from those misses. No binding energy was checked.", "properties": {"barrier for electrons": {"bar": "unchecked", "least_change_taken_as_resolved": "0.6 eV"}}, "failed": {"barrier for holes": "an error in a change of 1.12 eV, against a bar of 0.35 and 1.07 for predicting no change, mostly through three doubtful measurements among nine"}}, "first": {"name": "MoSeS", "formula": "MoSeS", "structure_type": "trigonal prisms, like MoS₂", "edges_against_the_facing_vacuum_eV": {"r2SCAN": {"valence": -6.197, "conduction": -4.538}, "HSE06": {"valence": -6.444, "conduction": -4.41}, "HSE06_with_spin_orbit_shift": {"valence": -6.354, "conduction": -4.416}}, "edges_in_this_cell's_zone": ["K", "K"], "gap_eV": 1.938, "least_direct_gap_eV": 1.938, "vacuum_rise_from_far_to_facing_side_eV": 0.748, "before_relaxing": {"symbols": ["S", "Mo", "Se"], "cell": [[3.1571, 0.0, 0.0], [-1.57855, 2.734129, 0.0], [0.0, 0.0, 17.374148]], "positions": [[-0.0, 1.822753, 7.0], [0.0, 0.0, 8.576602], [-0.0, 1.822753, 10.374148]]}, "relaxed": {"symbols": ["S", "Mo", "Se"], "cell": [[3.239897, 0.0, 0.0], [-1.619949, 2.805833, 0.0], [0.0, 0.0, 17.215508]], "positions": [[-0.0, 1.870555, 7.0], [-0.0, 0.0, 8.522285], [-0.0, 1.870555, 10.215508]]}}, "second": {"name": "WSi2N4", "formula": "WSi2N4", "structure_type": "seven planes, like MoSi₂N₄", "edges_against_the_facing_vacuum_eV": {"r2SCAN": {"valence": -5.199, "conduction": -2.913}, "HSE06": {"valence": -5.583, "conduction": -2.824}, "HSE06_with_spin_orbit_shift": {"valence": -5.598, "conduction": -2.868}}, "edges_in_this_cell's_zone": ["Γ", "K"], "gap_eV": 2.73, "least_direct_gap_eV": 2.76, "vacuum_rise_from_far_to_facing_side_eV": 0.0, "before_relaxing": {"symbols": ["N", "Si", "N", "W", "N", "Si", "N"], "cell": [[2.9484, 0.0, 0.0], [-1.4742, 2.553389, 0.0], [0.0, 0.0, 21.318539]], "positions": [[1.4742, 0.85113, 7.0], [0.0, 1.70226, 7.643982], [0.0, 1.70226, 9.463982], [0.0, 0.0, 10.659269], [0.0, 1.70226, 11.854557], [0.0, 1.70226, 13.674557], [1.4742, 0.85113, 14.318539]]}, "relaxed": {"symbols": ["N", "Si", "N", "W", "N", "Si", "N"], "cell": [[2.895136, 0.0, 0.0], [-1.447568, 2.507261, 0.0], [0.0, 0.0, 20.969224]], "positions": [[1.447568, 0.835754, 7.0], [0.0, 1.671507, 7.492922], [0.0, 1.671507, 9.227917], [0.0, -0.0, 10.484612], [0.0, 1.671507, 11.741307], [0.0, 1.671507, 13.476302], [1.447568, 0.835754, 13.969224]]}}, "alignment": "type II, with electrons in MoSeS and holes in WSi₂N₄, 1.32 eV apart", "barriers_from_first_into_second_eV": {"electron": 1.407, "hole": -0.615}, "stack": {"principal_strains": [[0.016, 0.016], [-0.0153, -0.0153]], "spacing_A": 3.337, "rigid_binding_meV_per_A2": 19.33, "rise_of_second_sheet_by_the_dipole_eV": -0.141, "before_relaxing": {"symbols": ["S", "Mo", "Se", "S", "Mo", "Se", "S", "Mo", "Se", "N", "Si", "N", "W", "N", "Si", "N", "N", "Si", "N", "W", "N", "Si", "N", "N", "Si", "N", "W", "N", "Si", "N", "N", "Si", "N", "W", "N", "Si", "N"], "cell": [[5.701668, 0.0, 0.0], [-2.850833, 4.93779, 0.0], [0.0, 0.0, 27.379732]], "positions": [[1.900556, 3.291859, 10.215508], [0.0, 3.29186, 8.693223], [1.900556, 3.291859, 7.0], [1.900556, -0.0, 10.215508], [0.0, 0.0, 8.693223], [1.900556, -0.0, 7.0], [-0.950278, 1.64593, 10.215508], [2.850834, 1.64593, 8.693223], [-0.950278, 1.64593, 7.0], [4.586251, 0.992965, 20.379732], [0.31, 1.81593, 19.88681], [0.31, 1.81593, 18.151815], [-1.115417, 2.638895, 16.89512], [0.31, 1.81593, 15.638425], [0.31, 1.81593, 13.90343], [4.586251, 0.992965, 13.410508], [1.735417, 0.992965, 20.379732], [3.160834, 1.81593, 19.88681], [3.160834, 1.81593, 18.151815], [1.735417, 2.638895, 16.89512], [3.160834, 1.81593, 15.638425], [3.160834, 1.81593, 13.90343], [1.735417, 0.992965, 13.410508], [3.160835, 3.46186, 20.379732], [-1.115417, 4.284825, 19.88681], [-1.115417, 4.284825, 18.151815], [0.31, 0.17, 16.89512], [-1.115417, 4.284825, 15.638425], [-1.115417, 4.284825, 13.90343], [3.160835, 3.46186, 13.410508], [0.310001, 3.46186, 20.379732], [1.735417, 4.284825, 19.88681], [1.735417, 4.284825, 18.151815], [3.160834, 0.17, 16.89512], [1.735417, 4.284825, 15.638425], [1.735417, 4.284825, 13.90343], [0.310001, 3.46186, 13.410508]]}, "relaxed": {"symbols": ["S", "Mo", "Se", "S", "Mo", "Se", "S", "Mo", "Se", "N", "Si", "N", "W", "N", "Si", "N", "N", "Si", "N", "W", "N", "Si", "N", "N", "Si", "N", "W", "N", "Si", "N", "N", "Si", "N", "W", "N", "Si", "N"], "cell": [[5.701668, 0.0, 0.0], [-2.850833, 4.93779, 0.0], [0.0, 0.0, 27.541633]], "positions": [[1.896413, 3.291961, 10.184859], [-0.000127, 3.292163, 8.673605], [1.901668, 3.291793, 7.000105], [1.901401, -0.004565, 10.183641], [-0.000637, -0.000427, 8.678277], [1.899025, 0.001558, 7.000519], [4.752818, 1.650292, 10.181387], [2.849808, 1.646113, 8.678639], [4.749835, 1.644748, 7.0], [4.586602, 0.99422, 20.541524], [0.310335, 1.81717, 20.029852], [0.308886, 1.815737, 18.299164], [-1.11644, 2.639202, 17.0294], [0.308989, 1.816383, 15.760017], [0.31043, 1.814786, 14.02877], [4.586944, 0.989451, 13.525079], [1.73576, 0.994285, 20.541633], [3.161287, 1.817162, 20.029925], [3.16003, 1.815805, 18.299252], [1.734404, 2.638715, 17.029869], [3.159956, 1.816258, 15.760416], [3.162848, 1.814833, 14.029522], [1.736645, 0.994739, 13.521415], [3.161207, 3.46319, 20.541612], [-1.115009, 4.286164, 20.029779], [-1.116349, 4.285039, 18.299011], [0.308994, 0.169914, 17.02886], [-1.115799, 4.284941, 15.758743], [-1.112886, 4.285078, 14.026135], [3.164313, 3.460757, 13.518883], [0.310335, 3.463146, 20.541263], [1.735815, 4.286198, 20.029816], [1.734611, 4.284829, 18.299103], [3.159951, 0.16999, 17.029152], [1.734531, 4.283129, 15.75943], [1.737534, 4.2814, 14.027561], [0.310889, 3.460339, 13.516695]]}}, "run_times": ["r²SCAN+rVV10 relaxation of a free sheet in VASP, on 10×10 k-points (3 atoms): 259 s on 16 vCPUs (AMD EPYC).", "r²SCAN and HSE06 bands of a free sheet in VASP, on 18×18 k-points, 2 runs (3 to 7 atoms): 279 to 476 s each on 16 vCPUs (Intel Xeon).", "r²SCAN bands of a free sheet with spin–orbit coupling in VASP, on 36×36 k-points, 2 runs (3 to 7 atoms): 435 to 925 s each on 16 vCPUs (AMD EPYC, Intel Xeon).", "r²SCAN+rVV10 relaxation of a free sheet in VASP, on 11×11 k-points (7 atoms): 219 s on 16 vCPUs (AMD EPYC).", "r²SCAN+rVV10 search for the stack's spacing in VASP, on 4×4 k-points (37 atoms): 505 s on 16 vCPUs (Intel Xeon).", "r²SCAN+rVV10 relaxation of the stack in VASP, on 4×4 k-points (37 atoms): 925 s on 16 vCPUs (Intel Xeon).", "r²SCAN+rVV10 energy and dipole of the stack in VASP, on 4×4 k-points (37 atoms): 354 s on 16 vCPUs (AMD EPYC).", "r²SCAN+rVV10 energy and dipole of the stack's lower sheet in VASP, on 4×4 k-points (9 atoms): 157 s on 16 vCPUs (AMD EPYC).", "r²SCAN+rVV10 energy and dipole of the stack's upper sheet in VASP, on 4×4 k-points (28 atoms): 277 s on 16 vCPUs (AMD EPYC)."]}